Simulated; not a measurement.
{"formula": "Y2AlVO6", "space_group": "P2_1/c", "property": "altermagnetism and spin splitting", "method": {"name": "r²SCAN+U (U = 1 eV on V)", "program": "dft", "known_error": "Its classing of a given order agreed with a second analysis for all 137 antiferromagnets in our tests, so it is as sure as the calculated order and structure."}, "notes": ["These values belong to the calculated collinear order, which may well not be the real one, and another order would have others.", "The remaining notes are on the crystal's structure and ground state.", "In our tests on oxides, the gap in r²SCAN with a U missed measured ones by 0.5 eV on average, and was about as often too wide as too narrow.", "r²SCAN+U can choose the wrong magnetic order, or give one to a crystal that really has none."], "caution": "The crystal's structure or ground state is in some doubt; see the notes after the results.", "structure": {"cell": {"a": 5.244, "b": 5.482, "c": 9.107, "beta": 124.97}, "sites": [["Y", "4e", 0.2314, 0.0631, 0.749], ["Al", "2a", 0, 0, 0], ["V", "2d", 0.5, 0, 0.5], ["O", "4e", 0.1319, 0.211, 0.4459], ["O", "4e", 0.2475, 0.6963, 0.4502], ["O", "4e", 0.3438, 0.0309, 0.2441]], "relaxed_in": "r²SCAN+U (U = 1 eV on V)", "starting_structure": "a calculated one from the Alexandria database"}, "values": {"is_altermagnet": false, "largest_spin_moment_within_a_sphere_μB": 1.5, "best_other_order_less_best_altermagnet_meV_per_magnetic_atom": -0.6}, "ground_state": {"method": "r²SCAN+U", "program": "dft", "energy_above_hull_meV_per_atom": 6, "magnetic_order": "antiferromagnetic", "kind_of_order_is_decided_in_this_method": false}, "notes_on_the_results": {"notes": ["In the calculated order, spins are parallel out to 5.24 Å, and opposed in half of the V–V pairs at 5.32 Å and in all at 5.48 Å. The real crystal's pattern can be another.", "It isn't an altermagnet, since a translation takes one spin's atoms to the other's, which makes the two spins' bands the same at every k-point. Of the orders that were searched, the best altermagnet lies 0.6 meV per V higher. That compares the best order of each sort on the structure and k-points of the search's rougher runs, and so leaves out what each gains by relaxing.", "The remaining notes are on the crystal's structure and ground state.", "The magnetic order is undecided, since the lowest states are too close to rank with confidence.", "The gap depends on the order: in r²SCAN+U and on the same k-points, another state, with a net moment of 2.0 μB per formula unit, has a gap that is 0.19 eV narrower."]}}